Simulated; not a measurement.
{"film": "amorphous In–Ga–Zn oxide (In:Ga:Zn = 10:1:1)", "defect": "an oxygen vacancy", "method": "Plane-wave PAW DFT in VASP 6.6.1, with the potentials In_d, Ga_d_GW, Zn, O and H, at 450 eV, in a periodic amorphous cell of about 72 metal atoms, made self-consistent at the one k-point (¼, ¼, ¼). Each run begins with a rough one in PBEsol, which in a charged cell gives a BRMIX warning, as it starts from neutral atoms. Every run is a single point at a structure that r²SCAN relaxed in our DFT code, in a cell that a learned potential had quenched. A defect's structure is a minimum from a search about one site. It needn't be the lowest there, nor its charge the stable one. The cell has one defect for about 100 O, and a uniform background cancels any charge. Its O are matched to the perfect film's by the least movement, which also names any vacant site, and a distance from the defect is from the nearest of that site and its H. r²SCAN and LAK are meta-GGAs, and HSE06 is a screened hybrid. A quadrupole coupling, as NMR sees it, is C_Q = eQV_zz/h, where V_zz is the largest principal value in size of the electric field gradient at the nucleus, with the atoms at rest and no spin. η is that tensor's asymmetry, from 0 to 1, and near 1 the sign of C_Q means little. Q is 2.85783 for ²H, −25.58 for ¹⁷O, 772 for ¹¹⁵In, 107 for ⁷¹Ga and 122 for ⁶⁷Zn, in mb (Pyykkö, Mol. Phys. 116, 1328, 2018), the last good to 8%. The cores are frozen, so their polarisation is left out. The atoms described are any H, any hydroxyl's O, the nearest metal to any H on metal and, where electrons are trapped, the nearby metal or pair of metals whose spheres gain most s electrons in r²SCAN. Beside an H, those must also match the metals that hold the electrons in our DFT code. If that leaves no O or no metal, the most changed one is added, which is that within 4 Å whose 1s level the defect moves most, up or down. In, Ga and Zn count as bonded to O within 2.65, 2.35 and 2.5 Å, and to H within 2.45, 2.2 and 2.25, and H to O within 1.3.", "film's_making": "The film is modelled by 7 cubic, periodic and stoichiometric cells of 177 atoms, with no surface and no hydrogen of their own. A learned potential cooled each from a melt, at 30 K/ps from 1,900 to 700 K, at no pressure. Most compositions were cooled more slowly, but those like this one then tend to crystallise. 1 more of this film's cells was dropped for beginning to crystallise. r²SCAN relaxed the cells to zero pressure, though a cube keeps a shear stress of about 1 GPa, and aged them: it put a vacancy (neutral, and +2) or a proton at each O, or a hydride beside each metal atom, relaxed, undid that and relaxed again, and kept any form that was over 0.04 eV lower with no O–O or metal–metal bond. A wider search can still find lower ones. A sputtered or ALD film isn't made so, and its structure may differ.", "known_errors": "Against PySCF's r²SCAN with all electrons in 11 small molecules, the gradients at In, Ga and Zn were on average 10 to 12% too small with the usual potentials, and 2 to 4% with semicore ones, which free the next s and p shells. With either they were about 4% too small at O, and 3% too large at H. In four cells of amorphous InGaZnO₄, semicore potentials raised In's by 10%, Ga's by 9% and Zn's by 4%. No value here is corrected for that. In five defects' cells with the usual potentials, a cutoff of 600 eV or four k-points moved an element's in r²SCAN by under 1% on average. No larger cell was tried, and no second code has repeated a film.", "lab_check": "Against seven measured couplings of Zn, Ga and O in crystalline oxides and hydroxides, r²SCAN's median miss was 20%, which misses our bar of 15%, LAK's 20% and HSE06's 18%. r²SCAN's were 20 to 26% too small at three Ga, 43% at the one Zn, and up to 17% too large at three O. With semicore potentials, which we tried afterwards, its median miss was 18%. We found none at In or H, or in a film.", "series": "Quadrupole couplings: oxygen vacancies in amorphous In–Ga–Zn oxide (In:Ga:Zn = 10:1:1)", "cell": {"name": "cell 3, site 87", "atoms_with_no_defect": "In60 Ga6 Zn6 O105", "side_Å": 13.24, "film's_density_g/cm³": 6.57}, "charge": "0", "metals_about_the_vacant_site_in_the_perfect_film": "In4", "atoms_within_4_Å_of_the_defect_or_described_below,_by_their_numbers_in_this_cell,_xyz_in_Å": "the vacant site: 0.00 0.00 0.00; In 15: 1.17 0.08 -1.29; In 46: 0.98 0.28 2.01; O 160: 0.15 2.12 1.40; In 24: -1.04 2.34 -0.43; In 33: -1.93 -1.29 -1.38; O 121: -0.31 -0.72 -2.65; O 174: -2.26 0.79 -1.57; O 103: 0.19 1.92 -2.25; O 87: 1.69 -2.20 -1.24; O 104: -2.84 -1.17 0.49; O 150: 2.22 -1.56 1.63; O 147: -0.37 -0.84 3.24; Ga 64: 1.66 -2.94 0.45; O 131: 2.91 1.19 1.43; O 138: -2.54 2.15 1.32; Zn 68: 1.80 3.06 0.71; Ga 62: -1.23 0.96 -3.30; O 99: 3.16 -0.14 -1.84; O 86: 0.02 -3.64 0.84; O 137: -1.33 -3.28 -1.79", "about_this_form": ["In r²SCAN this form's highest filled level lies over the conduction edge or within 0.3 eV of it, so in a larger cell the band may take its electrons."], "nuclei": [{"nucleus": "¹⁷O of atom 160", "is": "the most changed O within 4 Å", "neighbours_(and_how_many_O_each_metal_has)": "Zn at 2.02 Å (5 O), In at 2.12 Å (5 O), In at 2.19 Å (6 O), In at 2.23 Å (6 O)", "from_the_defect_Å": 2.54, "in_the_perfect_film": "Zn at 1.98 Å (5 O), In at 2.13 Å (6 O), In at 2.15 Å (6 O), In at 2.22 Å (7 O)", "moved_from_there_Å": 0.18, "in_the_perfect_film_in_r²SCAN": {"C_Q_MHz": -1.22, "η": 0.96}, "C_Q_MHz": {"r²SCAN": -1.38, "LAK": -1.19, "HSE06": -1.53}, "η": {"r²SCAN": 0.59, "LAK": 0.56, "HSE06": 0.59}}, {"nucleus": "¹¹⁵In of atom 15", "is": "a metal with a share of the trapped electrons", "neighbours": "O at 2.08, 2.16, 2.30 and 2.34 Å; nearest metal Ga at 3.25 Å", "from_the_defect_Å": 1.74, "in_the_perfect_film": "O at 2.02, 2.11, 2.11, 2.18 and 2.37 Å; nearest metal Ga at 3.14 Å", "moved_from_there_Å": 0.39, "s_electrons_gained_in_r²SCAN": 0.11, "in_the_perfect_film_in_r²SCAN": {"C_Q_MHz": -335, "η": 0.15}, "C_Q_MHz": {"r²SCAN": -192, "LAK": 193, "HSE06": 198}, "η": {"r²SCAN": 0.89, "LAK": 0.93, "HSE06": 0.97}}, {"nucleus": "¹¹⁵In of atom 46", "is": "a metal with a share of the trapped electrons", "neighbours": "O at 2.12, 2.14, 2.15, 2.21 and 2.25 Å; nearest metal Zn at 3.18 Å", "from_the_defect_Å": 2.26, "in_the_perfect_film": "O at 2.13, 2.14, 2.18, 2.18, 2.21 and 2.28 Å; nearest metal Zn at 3.20 Å", "moved_from_there_Å": 0.09, "s_electrons_gained_in_r²SCAN": 0.05, "in_the_perfect_film_in_r²SCAN": {"C_Q_MHz": 83, "η": 0.41}, "C_Q_MHz": {"r²SCAN": -92, "LAK": -87, "HSE06": -95}, "η": {"r²SCAN": 0.61, "LAK": 0.53, "HSE06": 0.57}}], "other_atoms_within_4_Å": {"columns": "the atom (and its neighbours), its distance from the defect in Å, C_Q in MHz in the perfect film in r²SCAN, the same here in r²SCAN, LAK and HSE06, and η here in r²SCAN", "rows": ["In 24 (6 O, was 7 O) 2.60 -119 -148 -148 -154 0.61", "In 33 (5 O) 2.70 291 364 360 383 0.08", "O 121 (In3Ga) 2.77 2.51 2.31 2.28 2.49 0.55", "O 174 (In3Ga) 2.86 0.89 1.10 0.98 1.18 0.82", "O 103 (In3Ga) 2.97 0.57 1.23 1.09 1.27 0.40", "O 87 (In3Ga) 3.04 -3.01 -2.89 -2.83 -3.00 0.81", "O 104 (In4) 3.11 2.70 3.41 3.14 3.62 0.86", "O 150 (In3Ga) 3.17 -2.19 2.29 2.12 2.36 0.63", "O 147 (In3) 3.37 4.84 4.79 4.46 5.00 0.64", "Ga 64 (4 O) 3.41 8.4 10.0 10.0 10.4 0.87", "O 131 (In3Zn) 3.45 4.00 3.77 3.56 3.91 0.55", "O 138 (In4) 3.58 2.23 2.33 2.20 2.43 0.75", "Zn 68 (5 O) 3.62 17.3 15.8 16.2 16.4 0.68", "Ga 62 (6 O) 3.65 -11.2 -10.7 -10.7 -11.0 0.88", "O 99 (In3, was In4) 3.66 3.34 -3.24 -2.98 -3.31 0.87", "O 86 (In2Ga) 3.73 4.52 4.40 4.06 4.65 0.46", "O 137 (In4) 3.96 3.73 2.40 2.28 2.46 0.90"]}, "run_times": ["r²SCAN ground state, with core levels and field gradients, in VASP, 2 runs (176 to 177 atoms): 698 to 758 s each on 16 vCPUs (AMD EPYC).", "LAK ground state, with core levels and field gradients, in VASP (176 atoms): 659 s on 16 vCPUs (Intel Xeon).", "HSE06 ground state, with core levels and field gradients, in VASP (176 atoms): 3,601 s on 16 vCPUs (AMD EPYC)."]}